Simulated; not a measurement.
{"formula": "TiO2", "space_group": "I4_1/amd", "property": "spin–orbit splittings at the band edges", "method": {"name": "r²SCAN with spin–orbit coupling", "program": "dft", "known_error": "In our tests on 11 semiconductors with no atom heavier than tellurium, r²SCAN's split-off energies were typically 5% under the measured ones (in Carrier and Wei, arXiv:cond-mat/0403409), while its gaps are usually too narrow, and its spin splittings have had only one test against measurement (Sakano et al., arXiv:1205.3005)."}, "notes": ["The bands, and so the gap, were made self-consistent with spin–orbit coupling, with no atom moved.", "The crystal has an inversion, which with time reversal keeps every level twofold, so no band's spins are split.", "Coordinates of k are in the reciprocal axes of the conventional cell.", "The remaining notes are on the crystal's structure and ground state.", "The gap in r²SCAN is typically 20 to 30% too narrow, by our tests."], "structure": {"origin_choice": 2, "cell": {"a": 3.778, "c": 9.584}, "sites": [["Ti", "4a", 0, 0.75, 0.125], ["O", "8e", 0, 0.25, 0.0823]], "relaxed_in": "r²SCAN", "starting_structure": "a measured one from the Crystallography Open Database"}, "values": {"r²SCAN_gap_without_the_coupling_eV": 2.53, "r²SCAN_gap_with_the_coupling_eV": 2.53, "valence_top_at": "near k = (0.44, 0.44, 0)", "conduction_bottom_at": "Γ", "valence_spin_splitting_meV": 0, "valence_spin_splitting_coefficient_α_eV_Å": 0, "conduction_spin_splitting_meV": 0, "conduction_spin_splitting_coefficient_α_eV_Å": 0}, "measured": ["The measured band gap is 3.47 eV, an indirect gap, at 20 K, by angle-resolved photoemission, on a single crystal doped by oxygen vacancies, taken here to be of the form with space group I4_1/amd (Baldini et al., Nature Communications, 2017).", "A measured gap includes the effects of vibrations and of spin–orbit coupling, which usually narrow it, and an optical one is lower again by the exciton's binding. Where the gap is indirect, a value that isn't said to be direct or indirect may be the lowest direct gap.", "Measured: band gap 3.2 eV (anatase, bulk).", "Measured: band gap 3.2 eV (anatase)."], "ground_state": {"method": "r²SCAN", "program": "dft", "energy_above_hull_meV_per_atom": 0, "magnetic_order": "none"}, "notes_on_the_results": {"notes": ["Without the coupling, neither edge is a threefold level that lies clear of the other bands, so no split-off energy is given."]}, "run_times": {"this_property": ["r²SCAN+SOC single point with band energies (6 atoms, 147 k-points, with a search for the band edges): 16 s on 16 vCPUs (AMD EPYC)."]}}